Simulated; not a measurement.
{"formula": "Fr3BeCl5", "space_group": "I4/mcm", "property": "electric field gradients and quadrupole couplings", "method": {"name": "r²SCAN+rVV10", "program": "dft", "known_error": "In our tests on 74 crystals, 83 quadrupole couplings of various elements lay typically 10% from the measured ones, and within 25% four times in five, though small ones can be far off."}, "notes": ["The gradients are for atoms at rest. Vzz is the tensor's principal value of largest size. A coupling is the size of eQVzz/h, for the isotope's tabulated quadrupole moment Q (Stone, IAEA, INDC(NDS)-0833, 2021). A site's number counts its element's sites in the structure's order.", "We haven't compared a gradient at Fr1 and Fr2 with measurement, so the known error doesn't cover it.", "The values leave out spin–orbit coupling.", "The remaining notes are on the crystal's structure and ground state.", "Nearly all the compounds of Fr from which the hull is built are copies of like elements' compounds, so a missing competing phase is likelier than usual.", "The gap of a halide in r²SCAN+rVV10 is typically 25 to 35% too narrow, by our tests."], "values": {"sites": {"Fr1": {"Vzz_1e21_V_per_m2": -11.2, "asymmetry": 0.0}, "Fr2": {"Vzz_1e21_V_per_m2": -15.0, "asymmetry": 0.0}, "Be": {"Vzz_1e21_V_per_m2": 0.014, "asymmetry": 0.0, "isotope": "9Be", "quadrupole_coupling_size_MHz": 0.018, "highest_NQR_line_MHz": 0.009}, "Cl1": {"Vzz_1e21_V_per_m2": 0.187, "asymmetry": 0.0, "Vzz_axis": "along c (towards a neighbouring Fr)", "isotope": "35Cl", "quadrupole_coupling_size_MHz": 0.37, "highest_NQR_line_MHz": 0.185}, "Cl2": {"Vzz_1e21_V_per_m2": 8.34, "asymmetry": 0.03, "Vzz_axis": "towards a neighbouring Be", "isotope": "35Cl", "quadrupole_coupling_size_MHz": 16.5, "highest_NQR_line_MHz": 8.24}}}, "structure": {"cell": {"a": 9.252, "c": 14.018}, "sites": [["Fr", "4a", 0, 0, 0.25], ["Fr", "8h", 0.1678, 0.6678, 0], ["Be", "4b", 0, 0.5, 0.25], ["Cl", "4c", 0, 0, 0], ["Cl", "16l", 0.128, 0.628, 0.3327]], "relaxed_in": "r²SCAN+rVV10", "starting_structure": "a guess, made by putting other elements into another crystal's structure, with its cell estimated from like compounds, by learned potentials and a fit to DFT's volumes"}, "ground_state": {"method": "r²SCAN+rVV10", "program": "dft", "energy_above_hull_meV_per_atom": 5, "magnetic_order": "none"}, "notes_on_the_results": {"notes": ["By Löwdin's projections, Cl1's p orbital along the axis of Vzz holds 1.94 electrons, and the two across it 1.94 each on average; Cl2's p orbital along the axis of Vzz holds 1.74 electrons, and the two across it 1.92 each on average. These counts move charge from anions to cations, so they compare only between sites with like neighbours, and to about 0.03 electron. In our tests an imbalance of under 0.2 electron followed the gradient poorly."]}, "run_times": {"this_property": ["r²SCAN+rVV10 single point with electric field gradients (18 atoms, 75 k-points): 85 s on 4 vCPUs (Intel Xeon).", "r²SCAN+rVV10 single point (18 atoms, 75 k-points): 52 s on 4 vCPUs (Intel Xeon).", "Together these used 9.1 vCPU-minutes."]}}